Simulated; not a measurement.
{"formula": "Na2CuP4O12", "space_group": "C2/c", "property": "magnetic ground state among collinear orders", "method": {"name": "r²SCAN+U (U = 3 eV on Cu)", "program": "dft", "known_error": "It can choose the wrong order, or give one to a crystal that really has none, and on three antiferromagnets of divalent Cu in our tests, r²SCAN with a U made the strongest coupling 1.3 to 1.9 times the measured one. Its competing phases and elements may have used one too. Put on one zero, their energies agreed within 0.13 meV per atom in nine of ten, but about one magnetic run in fifty ended in another state."}, "notes": ["The moments are spins alone, and a site's is that within a sphere whose radius is about 0.4 of its atom's shortest bond.", "A label such as O4 counts that element's sites, in the structure's order.", "In our tests on ten oxides and oxychlorides of divalent Cu, the gap in r²SCAN with a U missed measured ones by 0.4 eV on average, and was from 1.0 too narrow to 0.4 too wide."], "caution": "Some of these results are doubtful; see the notes after them.", "structure": {"cell": {"a": 9.419, "b": 13.387, "c": 7.746, "beta": 95.76}, "sites": [["Na", "8f", 0.1746, 0.1417, 0.1964], ["Cu", "4e", 0, 0.6377, 0.25], ["P", "8f", 0.1042, 0.1557, 0.6237], ["P", "8f", 0.1375, 0.4265, 0.1751], ["O", "4e", 0, 0.3795, 0.25], ["O", "4e", 0, 0.8955, 0.25], ["O", "8f", 0.0495, 0.138, 0.441], ["O", "8f", 0.1221, 0.4622, 0.6585], ["O", "8f", 0.1354, 0.261, 0.6846], ["O", "8f", 0.171, 0.3676, 0.0229], ["O", "8f", 0.244, 0.0898, 0.6633]], "relaxed_in": "r²SCAN+U (U = 3 eV on Cu)", "starting_structure": "a measured one from the Crystallography Open Database"}, "values": {"magnetic_order": "ferromagnetic", "kind_of_order_is_decided_in_this_method": false, "net_moment_μB_per_formula_unit": 1.0, "magnetisation_T": 0.048, "site_moments_μB": {"Cu": 0.77, "O4": 0.04, "O5": 0.04}}, "ground_state": {"method": "r²SCAN+U", "program": "dft", "energy_above_hull_meV_per_atom": 0}, "notes_on_the_results": {"notes": ["The lowest orders that were compared lie within 1 meV per magnetic atom of each other, so in this method the crystal would order only below about 10 K, if at all, unless other pairs of spins couple more strongly.", "The magnetic order is undecided, since the lowest states are too close to rank with confidence. One of them has opposed spins and no net moment, and the values are for another.", "This is the lowest state found from ten collinear starts. The gap depends on the order: in r²SCAN+U and on the same k-points, another state, with opposed spins and no net moment, has a gap that is 0.06 eV wider.", "The electrons with a U may settle in several states, and this is the lowest that a search found in this cell."]}}